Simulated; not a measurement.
{"formula": "Ag3GaAl2", "space_group": "Pmmn", "property": "electric field gradients and quadrupole couplings", "method": {"name": "r²SCAN", "program": "dft", "known_error": "In our tests on 74 crystals, 83 quadrupole couplings of various elements lay typically 10% from the measured ones, and within 25% four times in five, though small ones can be far off."}, "notes": ["The gradients are for atoms at rest. Vzz is the tensor's principal value of largest size. A coupling is the size of eQVzz/h, for the isotope's tabulated quadrupole moment Q (Stone, IAEA, INDC(NDS)-0833, 2021). A site's number counts its element's sites in the structure's order."], "caution": "Some of these results are doubtful; see the notes after them.", "structure": {"origin_choice": 2, "cell": {"a": 4.74, "b": 8.713, "c": 4.796}, "sites": [["Ag", "2a", 0.25, 0.25, 0.0918], ["Ag", "4e", 0.25, 0.5796, 0.1076], ["Ga", "2b", 0.25, 0.75, 0.5985], ["Al", "4e", 0.25, 0.0852, 0.5925]], "relaxed_in": "r²SCAN", "starting_structure": "a calculated one from the Alexandria database"}, "values": {"sites": {"Ag1": {"Vzz_1e21_V_per_m2": 1.49, "asymmetry": 0.69}, "Ag2": {"Vzz_1e21_V_per_m2": -1.08, "asymmetry": 0.99}, "Ga": {"Vzz_1e21_V_per_m2": -2.74, "asymmetry": 0.19, "isotope": "69Ga", "quadrupole_coupling_size_MHz": 11.3, "highest_NQR_line_MHz": 5.69}, "Al": {"Vzz_1e21_V_per_m2": -1.25, "asymmetry": 0.35, "Vzz_axis": "at 21° to its shortest bond (to Ag)", "isotope": "27Al", "quadrupole_coupling_size_MHz": 4.43, "highest_NQR_line_MHz": 1.3}}}, "ground_state": {"method": "r²SCAN", "program": "dft", "energy_above_hull_meV_per_atom": 25, "magnetic_order": "none"}, "notes_on_the_results": {"notes": ["By Löwdin's projections, Al's p orbital along the axis of Vzz holds 0.94 electrons, and the two across it 0.71 each on average. These counts move charge from anions to cations, so they compare only between sites with like neighbours, and to about 0.03 electron. In our tests such counts followed large changes of a gradient, but not always those of about 10%.", "At Ag1, Ag2 and Ga, a coarser mesh of k-points may change the gradient by up to a quarter, or by 0.04 × 10²¹ V/m² where it is small.", "Where the asymmetry is near 1, Vzz's sign and axis say little."]}, "run_times": {"this_property": ["r²SCAN single point with electric field gradients (12 atoms, 924 k-points): 11 s on 16 vCPUs (AMD EPYC).", "r²SCAN single point with electric field gradients (12 atoms, 448 k-points): 26 s on 4 vCPUs (AMD EPYC).", "r²SCAN single point (12 atoms, 448 k-points): 36 s on 4 vCPUs (AMD EPYC).", "Together these used 7.1 vCPU-minutes."]}}